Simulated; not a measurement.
{"formula": "LaAsO3", "space_group": "P2_1/m", "property": "quasiparticle band gap", "method": {"name": "G₀W₀ from r²SCAN with the DFT code's correction for the incomplete basis and the self-energy's off-diagonal terms, without phonons or spin–orbit coupling, but for the values that name the coupling", "program": "The DFT code, with the basis correction and the off-diagonal terms from", "known_error": "In our tests on 3 compounds of La or Th, G₀W₀ from r²SCAN with the basis correction and the off-diagonal terms missed 3 measured band gaps by 0.4 eV on average (by 7% in the median) and by 0.6 at worst, and was always too wide. Spin–orbit coupling was included in those tests."}, "notes": ["For the gap with spin–orbit coupling, each band edge is moved as the coupling moves it in r²SCAN.", "Excitons absorb light below this gap: by some tens of meV in a covalent semiconductor, by up to several tenths of an eV in an oxide, and by 1 to 4 eV where molecular ions or separate groups, such as NO₂⁻ or VO₄³⁻, hold them.", "Coordinates of k are in the reciprocal axes of the conventional cell."], "structure": {"cell": {"a": 4.444, "b": 5.321, "c": 6.231, "beta": 105.59}, "sites": [["La", "2e", 0.1629, 0.25, 0.2966], ["As", "2e", 0.4223, 0.25, 0.8532], ["O", "2e", 0.8272, 0.25, 0.8797], ["O", "4f", 0.3071, 0.0031, 0.6581]], "relaxed_in": "r²SCAN", "starting_structure": "a calculated one from the Materials Project"}, "values": {"band_gap_eV": 4.67, "gap_type": "direct, or nearly so", "valence_top_at": "near k = (0.5, 0.25, −0.5)", "conduction_bottom_at": "near k = (0.5, 0.25, −0.5)", "least_direct_gap_eV": 4.67, "numerical_error_eV": 0.26, "quasiparticle_weight_at_valence_top": 0.78, "quasiparticle_weight_at_conduction_bottom": 0.81, "gap_between_the_same_states_in_r²SCAN_eV": 3.2, "gap_between_the_same_states_with_bare_exchange_eV": 11.5, "band_gap_with_spin_orbit_eV": 4.67, "least_direct_gap_with_spin_orbit_eV": 4.67}, "ground_state": {"method": "r²SCAN", "program": "dft", "energy_above_hull_meV_per_atom": 0, "band_gap_eV": 3.18, "magnetic_order": "none"}, "notes_on_the_results": {"notes": ["Other k-points, in another valley or along a flat band, lie so near an edge in energy that whether the gap is direct is too close to tell. Taken at face value, the valence band is about as high at the zone-boundary point k = (0.5, 0, −0.5) as at a point near k = (0.5, 0.25, −0.5).", "On 128 k-points, with the screening and the empty bands cut off at 100 eV, G₀W₀'s gap is an unconverged 4.50 eV between the two states that form the edges with the basis correction, but before the bands mix. Extrapolating the mesh, from 54 and 128 points, changes that by 0.00 eV. The DFT code's own correction for the incomplete basis, taken from two further runs on that finer mesh, one without it and one with it and with the program's own choice of bands and screening cutoff, changes it by +0.31 eV. The self-energy's off-diagonal terms, which let the bands mix, are from one more run on that mesh, with more bands, and change the gap by −0.14 eV. An edge lies between the mesh's points, where the correction is interpolated. The numerical error is about ±0.26 eV, mostly from the basis. The basis's share of that error isn't measured for this crystal, but is taken as 40% of the correction, and at least 0.25 eV. That of the mixing is taken as 1% of the gap.", "r²SCAN can mix the empty f levels of La with the d levels, which the off-diagonal terms can undo.", "The weights Z, the gaps between the same states and any remark on the bands' order are for the states before they mix.", "The compact f levels of La converge very slowly with the basis in GW, so where they form a band edge, the gap rests on the DFT code's correction for that basis, and may be off by a few tenths of an eV.", "Spin–orbit coupling changes r²SCAN's gap by under 0.02 eV.", "The quasiparticle equation is linearised, but for the off-diagonal terms' effect, which is the difference between its roots with and without them. The weights Z are from the runs without the basis correction.", "The DFT code gives the quasiparticle levels and their correction for the basis, and our own scripts extrapolate them in k-points and interpolate them onto a denser mesh of k-points."]}, "run_times": {"this_property": ["G₀W₀@r²SCAN quasiparticle energies with their ground state (10 atoms, 32 k-points, 366 bands, 100 eV screening cutoff): 46 s on 4 vCPUs (AMD EPYC).", "G₀W₀@r²SCAN quasiparticle energies with their ground state (10 atoms, 54 k-points, 366 bands, 100 eV screening cutoff): 27 s on 16 vCPUs (AMD EPYC).", "G₀W₀@r²SCAN quasiparticle energies with their ground state (10 atoms, 128 k-points, 366 bands, 100 eV screening cutoff): 58 s on 60 vCPUs (Intel Xeon).", "r²SCAN single point with band energies, 3 runs (10 atoms, 60 k-points): from 7 s (bands at 29 k-points) to 9 s (bands at 27 k-points) on 4 vCPUs (AMD EPYC), summing to 24 s.", "G₀W₀@r²SCAN quasiparticle energies without the basis correction, with their ground state (10 atoms, 128 k-points, 366 bands, 100 eV screening cutoff): 5.7 min on 4 vCPUs (Intel Xeon).", "G₀W₀@r²SCAN quasiparticle energies with the basis correction, with their ground state (10 atoms, 128 k-points, 281 bands, 100 eV screening cutoff): 5.6 min on 4 vCPUs (Intel Xeon).", "G₀W₀@r²SCAN quasiparticle energies with the basis correction and off-diagonal terms, with their ground state (10 atoms, 128 k-points, 338 bands, 100 eV screening cutoff): 30 min on 4 vCPUs (Intel Xeon).", "r²SCAN+SOC single point with band energies (10 atoms, 60 k-points, with a search for the band edges over many further k-points): 9 s on 16 vCPUs (AMD EPYC).", "Together these used 4.0 vCPU-hours."]}}